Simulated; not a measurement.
{"formula": "WSeS", "space_group": "P-3m1", "property": "point defect", "of": {"defect": "S on Se's site"}, "method": {"name": "DD-RSH-CAM supercell at one k-point, with the atoms held where r²SCAN+rVV10 left them after a search in PBEsol, and corrected for its size", "program": "VASP 6.6.1, with our DFT code for the band gap and the permittivities, and pydefect 0.10.1 for the correction", "known_error": "This sort of defect wasn't checked systematically, but donors' levels deeper than 0.1 eV were 0.4 eV from measured ones on average, and anion vacancies' 0.2 eV."}, "notes": ["Charges from +2 to −2 were calculated, in a supercell of 54 atoms whose images lie 9.7 Å apart. There, at one mean-value k-point, away from Γ, VASP relaxed twelve defect structures with PBEsol, and then, with r²SCAN+rVV10, the best at each charge that the defect held. A relaxation stops, often at its first step in the second functional, once it is predicted to gain under 4 meV more in the first or 8 meV in the second, and that gain is counted. One that runs out of steps may have up to 50 meV left. The size correction (after Kumagai and Oba) uses a static permittivity of 5.9 to 14.1 by axis.", "An electron that might trap itself beside it wasn't sought. Only the nearest neighbours are listed, so longer bonds may be left out."], "caution": "The crystal's structure or ground state is in some doubt; see the notes after the results.", "structure": {"cell": {"a": 3.234, "c": 12.83}, "sites": [["W", "2d", "1/3", "2/3", 0.2402], ["Se", "2d", "1/3", "2/3", 0.6274], ["S", "2d", "1/3", "2/3", 0.879]], "relaxed_in": "r²SCAN+rVV10", "starting_structure": "a calculated one from the Materials Project"}, "values": {"host_band_gap_eV": 1.4, "stable_charges": [0], "transition_levels": []}, "ground_state": {"method": "r²SCAN+rVV10", "program": "our DFT code", "energy_above_hull_meV_per_atom": 11, "magnetic_order": "none"}, "notes_on_the_results": {"notes": ["VASP then ran DD-RSH-CAM on one of the defect's structures and on the perfect cell, with the atoms held. Those are the states that were stable in r²SCAN or might become so, and the hybrid hasn't tested any other charge. The valence-band top is the perfect cell's highest level, moved by r²SCAN's step from its k-point to the true top, and the gap of 1.4 eV is DD-RSH-CAM's by our DFT code. These values leave out spin–orbit coupling, which narrows the ground state's gap by 0.05 eV. DD-RSH-CAM's share of exact exchange falls from 100% at short range to 9% at long range, which is the inverse of the crystal's electronic permittivity, and is half way between at 0.4 Å. Where a band edge is made of d levels whose shell isn't full, DD-RSH-CAM's gap can be far too wide: by 1 to 3 eV in the monoxides from MnO to NiO (Liu et al., 2020, J. Phys.: Condens. Matter 32, 015502). In our tests it is 0.7 eV too wide in TiO₂, whose shell is empty, and in LiCoO₂, whose cobalt has no moment, it is 6.5 eV where HSE06 gives 4.2.", "The defect is neutral at every Fermi level, with no level found in the gap. No positive state was found to be stable in the gap. No negative state was found to be stable in the gap.", "Counting from the valence-band top, the study from r²SCAN+rVV10's energies, in HSE06's gap of 1.4 eV, has no level in the gap.", "At a charge of 0, it has 3 W at 2.40 Å, where Se had 3 W at 2.52 Å.", "The remaining notes are on the crystal's structure and ground state.", "Only estimates put some other structures of this formula higher, so one may still be lower. They rest on stored DFT results in VASP's r²SCAN+rVV10, shifted by a fit to the scale of our DFT code's r²SCAN+rVV10. Only the shift depends on structures that a learned potential relaxed.", "At its size, the gap in r²SCAN+rVV10 is typically 20 to 40% too narrow, by our tests, and can be under half the real one."]}, "run_times": {"this_property": ["Our DFT code, r²SCAN DFPT permittivity and Born charges with their ground state (6 atoms, 225 k-points, further k-points of its own for the field's response): 11 s on 16 vCPUs (AMD EPYC).", "Our DFT code, RPA@r²SCAN dielectric matrix at one q-point with its ground state (6 atoms, 9 k-points, 1,043 empty bands, 150 eV screening cutoff): 8 s on 16 vCPUs (AMD EPYC).", "Our DFT code, DD-RSH-CAM single point, 2 runs (6 atoms, 225 k-points): 32 to 40 s each on 16 vCPUs (AMD EPYC).", "Our DFT code, DD-RSH-CAM's screened stand-in single point with band energies (6 atoms, 225 k-points, bands at 3 k-points): 79 s on 16 vCPUs (AMD EPYC).", "Our DFT code, r²SCAN single point, 2 runs (6 atoms): 6 s (98 k-points) and 8 s (432 k-points) on 4 vCPUs (AMD EPYC).", "Our DFT code, r²SCAN single point with band energies, 4 runs (6 atoms): from 5 s (225 k-points, bands at 4 k-points) to 11 s (98 k-points, bands at 96 k-points) on 4 vCPUs (AMD EPYC), summing to 30 s.", "Our DFT code, HSE06 single point with band energies (6 atoms, 225 k-points, bands at 4 k-points): 71 s on 16 vCPUs (Intel Xeon).", "Our DFT code, r²SCAN DFPT Γ-point phonons, permittivity and Born charges with their ground state (6 atoms, 225 k-points, further k-points of its own for the field's response): 32 s on 4 vCPUs (AMD EPYC 9R45).", "pydefect, finite-size charge corrections, 11 runs: 2 s each on 4 vCPUs, summing to 22 s.", "Its runs, timed or not, include those on the perfect crystal, and the semilocal search for the defect's structures."]}}